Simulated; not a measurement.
{"formula": "CaPtAl6", "space_group": "P4/mmm", "property": "plasma frequency and Fermi velocity", "method": {"name": "r²SCAN", "program": "The DFT code and BoltzTraP2 26.3.1", "known_error": "In our tests on 28 metals, its plasma frequencies missed the measured ones by 13% in the median and were mostly too high, most of all in the magnets Fe and FeSn, at 1.7 and 2.6 times the measured."}, "notes": ["BoltzTraP2 interpolated the bands from 324 irreducible k-points. The sums over the Fermi surface are at 300 K, without spin–orbit coupling. The plasma frequency is Drude's, unscreened. All electrons are taken to have one mean free path λ, which isn't calculated. Correlations that make electrons heavier are left out."], "values": {"plasma_frequency_eV": 5.14, "rms_fermi_velocity_1e5_m_per_s": 8.03, "resistivity_times_mean_free_path_1e-16_ohm_m2": 16.0, "lowest_plasma_frequency_eV": 4.54, "highest_plasma_frequency_eV": 5.42, "resistivity_times_mean_free_path_along_best_axis_1e-16_ohm_m2": 14.7, "resistivity_times_mean_free_path_along_worst_axis_1e-16_ohm_m2": 19.2}, "structure": {"cell": {"a": 4.24, "c": 8.615}, "sites": [["Ca", "1a", 0, 0, 0], ["Pt", "1b", 0, 0, 0.5], ["Al", "2h", 0.5, 0.5, 0.148], ["Al", "4i", 0, 0.5, 0.3349]], "relaxed_in": "r²SCAN", "starting_structure": "a calculated one from the Open Quantum Materials Database"}, "ground_state": {"method": "r²SCAN", "program": "dft", "energy_above_hull_meV_per_atom": 25, "magnetic_order": "none"}, "notes_on_the_results": {"notes": ["The plasma frequency is 5.42 eV in the ab plane and 4.54 along c, with a root mean square of 5.14. On their own k-mesh, these sums have 0.30 states per eV and atom at the Fermi level.", "The resistivity times λ is 14.7 × 10⁻¹⁶ Ω m² in the ab plane and 19.2 along c, with a harmonic mean of 16.0."]}, "run_times": {"this_property": ["r²SCAN single point with band energies, 2 runs (8 atoms, 294 k-points): 10 s (bands at 60 k-points) and 10 s (bands at 135 k-points) on 4 vCPUs (AMD EPYC).", "r²SCAN single point with band energies, 3 runs (8 atoms, 294 k-points): from 6 s (bands at 324 k-points) to 9 s (bands at 320 k-points) on 16 vCPUs (AMD EPYC), summing to 23 s.", "BoltzTraP2, band interpolation and Boltzmann transport, 3 runs (8 atoms): from 8 s (4 bands, 60 irreducible k-points) to 9 s (4 bands, 324 irreducible k-points) on 4 vCPUs (AMD EPYC), summing to 26 s.", "Together these used 9.2 vCPU-minutes."]}}